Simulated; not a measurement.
{"formula": "La3BiO6", "space_group": "R-3", "property": "surface energy and band edges", "of": {"face": "(1 4 -5 0)", "termination": "O, with LaO at 0.09 Å beneath it as cut"}, "method": {"name": "r²SCAN on a slab", "program": "dft"}, "notes": ["The cut breaks 10.7 La–O (2.41 to 2.51 Å) and 4.3 Bi–O (2.37 to 2.40 Å) bonds per nm², for the two new faces together.", "The slab is bare and stoichiometric. A learned potential (PET-OMat) chose its cut and starting positions, from which r²SCAN relaxed it.", "The values leave out spin–orbit coupling.", "The remaining notes are on the crystal's structure and ground state.", "With spin–orbit coupling a gap in r²SCAN is usually too narrow, so it needn't be nearer the real one than the gap without."], "caution": "Some of these results are doubtful; see the notes after them.", "structure": {"cell": {"a": 10.253, "c": 11.95}, "sites": [["La", "18f", 0.0389, 0.2656, 0.2087], ["Bi", "3a", 0, 0, 0], ["Bi", "3b", 0, 0, 0.5], ["O", "18f", 0.028, 0.1879, 0.8713], ["O", "18f", 0.0287, 0.2192, 0.4045]], "relaxed_in": "r²SCAN", "starting_structure": "a calculated one from the Alexandria database", "slab": {"atoms": 120, "thickness_A": 11.6, "surface_cell": {"a": 11.95, "b": 16.16, "gamma": 75.7}}}, "values": {"surface_energy_J_per_m2": null, "ionisation_energy_eV": null, "electron_affinity_eV": null}, "ground_state": {"method": "r²SCAN", "program": "dft", "energy_above_hull_meV_per_atom": 56, "magnetic_order": "none"}, "notes_on_the_results": {"notes": ["More than 3.5 Å below the face, neighbouring atoms move 0.5 Å against each other as the slab relaxes, so it may no longer be a piece of this crystal. So its figures are unreliable, and none is given as a value.", "The remaining notes are on the crystal's structure and ground state.", "Without spin–orbit coupling, a wide gap in r²SCAN of an oxide of Bi is typically within about 10% of the measured edge of absorption."], "on_the_method": {"known_error": "None applies, since it gives no value."}}, "run_times": {"this_property": ["The learned potential PET-OMat, first guess at the structure, which DFT may not use (20 atoms): 9 s on 4 vCPUs (AMD EPYC).", "The learned potential PET-OMat, screening and relaxations of candidate slabs, 4 runs (at most 128 atoms): from 2.3 min (1 face) to 7.1 min (14 faces) on 16 vCPUs (AMD EPYC), summing to 14 min.", "r²SCAN relaxation in a fixed cell, 4 runs (cell with vacuum): from 2.0 min (80 atoms, 6 k-points, 9 steps) to 4.5 min (160 atoms, 3 k-points, 11 steps) on 16 vCPUs (AMD EPYC), summing to 12 min.", "r²SCAN single point, 12 runs: from 12 s (40 atoms, 24 k-points) to 11 min (120 atoms, 32 k-points, cell with vacuum) on 16 vCPUs, summing to 32 min.", "r²SCAN single point, 3 runs (20 atoms): from 11 s (33 k-points) to 35 s (52 k-points) on 4 vCPUs, summing to 67 s.", "r²SCAN single point with band energies (160 atoms, 3 k-points, bands at 11 k-points, cell with vacuum): 4.9 min on 16 vCPUs (AMD EPYC).", "r²SCAN single point with band energies (20 atoms, 3×3×3 k-mesh, bands at 1 k-point): 11 s on 4 vCPUs (AMD EPYC).", "HSE06 single point with band energies (20 atoms, 3×3×3 k-mesh, bands at 2 k-points): 28 s on 16 vCPUs (AMD EPYC).", "HSE06 single point (100 atoms, 2 k-points, cell with vacuum): 43 min on 32 vCPUs (AMD EPYC).", "Together these used 40 vCPU-hours.", "These runs were for 5 cuts of its faces together."]}}